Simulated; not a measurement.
{"formula": "Ti2Ni2Ir2ZnAl", "space_group": "P-4m2", "property": "optical response and colour of a metal", "method": {"name": "r²SCAN", "program": "dft", "known_error": "In our tests on 21 metals, its reflectance near 633 nm missed the measured one by 4 percentage points in the median, but by 19 to 28 in copper, TiN and AuAl₂, and in an earlier test by 38 in VN."}, "notes": ["The spectrum is that of independent particles, without local fields or spin–orbit coupling. The free electrons' damping isn't calculated, but taken as 0.1 eV. The transitions between bands are smeared by 0.1 eV, and their lifetimes, which would smooth peaks and dips, are left out.", "A reflectance is a flat surface's at normal incidence, and the colour is that of its mirror reflection in daylight. They and ε are means over polarisations. The film is free-standing and has that mean ε, and the sunlight is AM1.5G. The sphere is far smaller than the wavelength, and a value for a range is a mean over photon energy. The dip is the lowest clear local minimum from 390 to 750 nm, and its place is only rough.", "The lowest plasmon is taken as the first energy at which ε₁ rises through zero with an ε₂ under 2, or under 5 if that zero is sharp. The strongest peak of energy loss can lie far higher. Over 8 eV ε₁ often grazes zero, so the plasmon can be many eV wide, and another zero could have counted. Its energy hasn't been tested against measurement."], "caution": "Some of these results are doubtful; see the notes after them.", "structure": {"cell": {"a": 3.962, "c": 6.818}, "sites": [["Ti", "1a", 0, 0, 0], ["Ti", "1c", 0.5, 0.5, 0.5], ["Ni", "2g", 0, 0.5, 0.2488], ["Ir", "2g", 0, 0.5, 0.7437], ["Zn", "1b", 0.5, 0.5, 0], ["Al", "1d", 0, 0, 0.5]], "relaxed_in": "r²SCAN", "starting_structure": "a calculated one from the Open Quantum Materials Database"}, "values": {"unscreened_plasma_energy_of_free_electrons_eV": 3.88, "least_unscreened_plasma_energy_over_polarisations_eV": 1.74, "polarisation_of_plasmon_and_onset": "along c", "lowest_plasmon_eV": 16.61, "interband_onset_eV": null, "reflectance_percent": {"450 nm": 52, "550 nm": 53, "633 nm": 53, "650 nm": 54}, "permittivity_at_633_nm": {"ε1": 6.3, "ε2": 25}, "dip_in_reflectance": {"wavelength_nm": 410, "reflectance_percent": 48}, "interband_ε2": {"0.5 eV": 35, "0.75 eV": 23, "1 eV": 20, "1.25 eV": 22, "1.5 eV": 27, "2 eV": 25, "3 eV": 18, "5 eV": 8.6}, "colour_CIELAB": {"L*": 78, "a*": 0, "b*": 1, "C*": 1}, "sunlight_absorbed_by_an_opaque_piece_percent": 44, "daylight_through_a_10_nm_film_percent": 19, "width_of_hyperbolic_range_eV": 0.03, "absorption_of_a_small_sphere_in_water_um2_per_um3": {"400 to 700 nm": 11, "700 to 1350 nm": 4.4}, "mean_interband_ε2_from_800_to_2500_nm": 24}, "ground_state": {"method": "r²SCAN", "program": "dft", "energy_above_hull_meV_per_atom": 11, "magnetic_order": "none"}, "notes_on_the_results": {"notes": ["The free electrons' plasma energy is 3.88 eV (1.7 across c and 6.3 along c). The plasmon is given for light polarised along c, where the crystal conducts best. That polarisation's ε₁ first rises through zero at 1.35 eV, but with an ε₂ of 14 that is too damped to count as a plasmon. The lowest zero that is sharp, or has little loss, is the plasmon at 16.61 eV.", "Up to 8 eV, the mean ε₂ of the transitions between bands has a local peak of 29 at 1.7 eV. For light polarised along c, the ε₂ of the transitions between bands is already over 1 at 0.3 eV, the lowest energy that is looked at, so no onset is given. A clear window, in which it stays under 1 just above the plasmon, is looked for only where the plasmon lies under 5 eV.", "At 633 nm, by axis, ε is 7.1 + 30i across c and 4.9 + 15i along c. Depending on the polarisation, it reflects 57% across c and 45% along c, a contrast of 12 points.", "The absorption of a small sphere of it in water has no strong, clear peak between 0.5 and 5 eV, but rises to 62 μm² per μm³ by 5 eV. The sphere's plasmon needs ε₁ near −3.5 and a small ε₂.", "From 0.3 eV, the lowest energy that is looked at, to 1.34 eV, ε₁ is negative for one polarisation and positive for another, and that is the widest of several such stretches. But to count as hyperbolic it has to be larger in size than ε₂ in both, and no such range is 0.05 eV wide. Within that stretch it comes nearest at 1.12 eV, where ε is 26 + 26i across c and −13 + 11i along c.", "Its free electrons move almost only along one direction. Such a metal often opens a gap by a Peierls distortion, which needs a larger cell or less symmetry than the relaxation allows.", "The remaining notes are on the crystal's structure and ground state.", "The crystal's relaxation moved far from the starting structure."]}, "run_times": {"this_property": ["r²SCAN single point with independent-particle optics (8 atoms, 576 k-points, 121 bands, k·p interpolation between the k-points): 1.7 min on 4 vCPUs (AMD EPYC)."]}}